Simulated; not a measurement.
{"formula": "Ca6Si2NF", "space_group": "Fm-3m", "property": "refractive index and optical absorption", "method": {"name": "r²SCAN by independent particles, moved to HSE06's gap, without excitons, local fields, phonons or spin–orbit coupling", "program": "dft", "known_error": "In our tests on 54 crystals with direct gaps over 1.2 eV, it missed the refractive index measured below the gap by 3% on average, while Abbe numbers were about a quarter too high, and absorption near the edge was often only half the measured."}, "caution": "Some of these results are doubtful; see the notes after them.", "values": {"refractive_index_at_long_wavelengths": 3.54, "electronic_permittivity": 12.6, "refractive_index_at_589_nm": 3.41, "abbe_number": null, "onset_of_direct_absorption_at_1_per_μm_eV": 0.67, "onset_above_band_gap_eV": 0.0, "onset_of_direct_absorption_at_10_per_μm_eV": 1.25, "direct_absorption_at_589_nm_per_μm": 25, "efficiency_of_an_ideal_solar_cell_0.5_μm_thick_by_direct_absorption_percent": 22.1}, "structure": {"cell": {"a": 9.524}, "sites": [["Ca", "24e", 0.2426, 0, 0], ["Si", "8c", 0.25, 0.25, 0.25], ["N", "4a", 0, 0, 0], ["F", "4b", 0.5, 0.5, 0.5]], "relaxed_in": "r²SCAN", "starting_structure": "a calculated one from the Alexandria database"}, "ground_state": {"method": "r²SCAN", "program": "dft", "energy_above_hull_meV_per_atom": 0, "magnetic_order": "none"}, "notes_on_the_results": {"notes": ["Every transition is moved up by 0.28 eV, which makes the least direct gap 0.67 eV, as in HSE06. That is also its band gap.", "The transition across r²SCAN's least direct gap, at Γ, is allowed: its Kane energy 2|p|²/m is 3.88 eV, as a mean over polarisations. Several states lie at each end, and the Kane energy is summed over those at one end.", "Up to 8 eV, the mean ε₂, smoothed by 0.1 eV, has peaks of 10 at 2.8 eV, 15 at 3.6 eV and 2.3 at 7.6 eV.", "Light of 589 nm lies above the direct gap, so the index there is the real part of a complex one, which we haven't tested and which can change fast with the wavelength. The index doesn't rise from 656 nm to 486, where it is 3.45 and 3.29, so it has no Abbe number.", "Sunlight (AM1.5G) offers 61.1 mA/cm² above the band gap of 0.67 eV, of which a film 500 nm thick on a mirror, with no reflection at its front, absorbs 60.9. With only the radiative loss of a perfect absorber with that gap, a film's efficiency would be 22.1%.", "The onsets share the error of HSE06's gap. In our tests on 27 semiconductors to which it gave under 1 eV, HSE06 missed the measured gap by 0.2 eV on average.", "The remaining notes are on the crystal's structure and ground state.", "In r²SCAN, a gap as narrow as this crystal's is often half the real one, or less."]}, "run_times": {"this_property": ["HSE06 single point (10 atoms, 4×4×4 k-mesh): 10 s on 16 vCPUs (AMD EPYC).", "r²SCAN single point with independent-particle optics, 2 runs (10 atoms, 6×6×6 k-mesh): 11 s (1 k-point for the optics, 43 empty bands) and 62 s (72 empty bands, k·p interpolation between the k-points) on 4 vCPUs (AMD EPYC).", "Together these used 7.5 vCPU-minutes."]}}